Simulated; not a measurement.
{"formula": "C12H32O22Yb2", "space_group": "P-1", "property": "electric field gradients and quadrupole couplings", "method": {"name": "r²SCAN+rVV10", "program": "dft", "known_error": "In our tests on 74 crystals, none a known magnet or with a U, 83 quadrupole couplings lay typically 10% from the measured ones, but small ones can be far off, and in four salts with nearly degenerate d orbitals Fe's Mössbauer splittings were mostly 1.6 to 3 times too large."}, "notes": ["The gradients are for atoms at rest. Vzz is the tensor's principal value of largest size. A coupling is the size of eQVzz/h, for the isotope's tabulated quadrupole moment Q (Stone, IAEA, INDC(NDS)-0833, 2021). A site's number counts its element's sites in the structure's order.", "Spin–orbit coupling is left out, which can move the gradients at and beside Yb. In our tests it moved some heavy elements' by next to nothing, and Bi's in Bi₂Se₃ by over half.", "The gradients are those of the magnetic state, whose order, uneven filling of the orbitals or slight distortion can give a site a gradient or an asymmetry that the structure's symmetry forbids. Where it makes a site's atoms differ, the largest is given. An NQR line leaves out the hyperfine field of that order, which would split it.", "Our tests had no ²H. Where water or a CH₃, NH₃ or NH₄ group turns, a measured coupling is an average, and can be far smaller.", "The remaining notes are on the crystal's structure and ground state.", "r²SCAN binds trivalent Yb too weakly, by about 0.6 eV for each Yb atom beyond its usual error, and divalent YbCl₂ by 0.4, in our tests against measurement. It also puts Yb's filled 4f levels too high, which narrows the gap of a compound of divalent Yb or closes it.", "Beside the open 4f shell of trivalent Ce, Eu or Yb, the gap in r²SCAN+rVV10 usually opens at the 4f levels, and was 4 to 8 times too narrow in our tests on five oxides.", "With spin–orbit coupling a gap in r²SCAN+rVV10 is usually too narrow, so it needn't be nearer the real one than the gap without.", "r²SCAN+rVV10 can choose the wrong magnetic order, or give one to a crystal that really has none."], "caution": "Some of these results are doubtful; see the notes after them.", "structure": {"cell": {"a": 6.382, "b": 9.516, "c": 10.291, "alpha": 78.79, "beta": 89.67, "gamma": 69.85}, "sites": [["Yb", "2i", 0.1183, 0.375, 0.1801], ["H", "2i", 0.0254, 0.8354, 0.6269], ["H", "2i", 0.1034, 0.298, 0.6428], ["H", "2i", 0.0942, 0.8519, 0.1547], ["H", "2i", 0.1275, 0.2181, 0.4602], ["H", "2i", 0.2025, 0.0112, 0.6263], ["H", "2i", 0.2343, 0.9818, 0.9573], ["H", "2i", 0.2803, 0.5144, 0.5693], ["H", "2i", 0.3564, 0.1832, 0.6358], ["H", "2i", 0.344, 0.4558, 0.8929], ["H", "2i", 0.3219, 0.6835, 0.1646], ["H", "2i", 0.3548, 0.5737, 0.7652], ["H", "2i", 0.3044, 0.914, 0.4281], ["H", "2i", 0.3622, 0.8404, 0.6479], ["H", "2i", 0.3199, 0.6587, 0.4495], ["H", "2i", 0.3396, 0.9876, 0.2853], ["H", "2i", 0.4419, 0.9051, 0.0877], ["C", "2i", 0.0859, 0.7314, 0.0024], ["C", "2i", 0.2127, 0.7829, 0.0944], ["C", "2i", 0.2925, 0.4749, 0.3763], ["C", "2i", 0.3439, 0.8745, 0.0182], ["C", "2i", 0.3746, 0.5344, 0.4828], ["C", "2i", 0.4954, 0.2119, 0.0702], ["O", "2i", 0.0375, 0.8004, 0.8841], ["O", "2i", 0.025, 0.6162, 0.0448], ["O", "2i", 0.0823, 0.2189, 0.3678], ["O", "2i", 0.087, 0.5297, 0.3376], ["O", "2i", 0.1954, 0.2022, 0.6177], ["O", "2i", 0.2273, 0.9141, 0.5986], ["O", "2i", 0.2656, 0.5139, 0.8057], ["O", "2i", 0.3628, 0.8896, 0.3439], ["O", "2i", 0.4239, 0.3579, 0.0447], ["O", "2i", 0.4221, 0.3709, 0.3219], ["O", "2i", 0.4219, 0.1429, 0.1665]], "relaxed_in": "r²SCAN+rVV10", "starting_structure": "a measured one from the Crystallography Open Database"}, "values": {"sites": {"Yb": {"Vzz_1e21_V_per_m2": null}, "H1": {"Vzz_1e21_V_per_m2": 3.08, "asymmetry": 0.12, "isotope": "2H", "quadrupole_coupling_size_MHz": 0.213, "highest_NQR_line_MHz": 0.166}, "H2": {"Vzz_1e21_V_per_m2": 3.34, "asymmetry": 0.11, "isotope": "2H", "quadrupole_coupling_size_MHz": 0.231, "highest_NQR_line_MHz": 0.179}, "H3": {"Vzz_1e21_V_per_m2": 2.7, "asymmetry": 0.02, "isotope": "2H", "quadrupole_coupling_size_MHz": 0.187, "highest_NQR_line_MHz": 0.141}, "H4": {"Vzz_1e21_V_per_m2": 2.85, "asymmetry": 0.15, "isotope": "2H", "quadrupole_coupling_size_MHz": 0.197, "highest_NQR_line_MHz": 0.155}, "H5": {"Vzz_1e21_V_per_m2": 3.43, "asymmetry": 0.12, "isotope": "2H", "quadrupole_coupling_size_MHz": 0.237, "highest_NQR_line_MHz": 0.185}, "H6": {"Vzz_1e21_V_per_m2": 2.81, "asymmetry": 0.05, "isotope": "2H", "quadrupole_coupling_size_MHz": 0.194, "highest_NQR_line_MHz": 0.148}, "H7": {"Vzz_1e21_V_per_m2": 2.65, "asymmetry": 0.04, "isotope": "2H", "quadrupole_coupling_size_MHz": 0.183, "highest_NQR_line_MHz": 0.139}, "H8": {"Vzz_1e21_V_per_m2": 2.94, "asymmetry": 0.11, "isotope": "2H", "quadrupole_coupling_size_MHz": 0.203, "highest_NQR_line_MHz": 0.158}, "H9": {"Vzz_1e21_V_per_m2": 2.99, "asymmetry": 0.13, "isotope": "2H", "quadrupole_coupling_size_MHz": 0.206, "highest_NQR_line_MHz": 0.161}, "H10": {"Vzz_1e21_V_per_m2": 2.81, "asymmetry": 0.04, "isotope": "2H", "quadrupole_coupling_size_MHz": 0.194, "highest_NQR_line_MHz": 0.148}, "H11": {"Vzz_1e21_V_per_m2": 3.69, "asymmetry": 0.11, "isotope": "2H", "quadrupole_coupling_size_MHz": 0.255, "highest_NQR_line_MHz": 0.198}, "H12": {"Vzz_1e21_V_per_m2": 3.48, "asymmetry": 0.13, "isotope": "2H", "quadrupole_coupling_size_MHz": 0.241, "highest_NQR_line_MHz": 0.188}, "H13": {"Vzz_1e21_V_per_m2": 3.97, "asymmetry": 0.08, "isotope": "2H", "quadrupole_coupling_size_MHz": 0.275, "highest_NQR_line_MHz": 0.211}, "H14": {"Vzz_1e21_V_per_m2": 2.67, "asymmetry": 0.06, "isotope": "2H", "quadrupole_coupling_size_MHz": 0.185, "highest_NQR_line_MHz": 0.141}, "H15": {"Vzz_1e21_V_per_m2": 3.96, "asymmetry": 0.1, "isotope": "2H", "quadrupole_coupling_size_MHz": 0.273, "highest_NQR_line_MHz": 0.212}, "H16": {"Vzz_1e21_V_per_m2": 2.7, "asymmetry": 0.04, "isotope": "2H", "quadrupole_coupling_size_MHz": 0.186, "highest_NQR_line_MHz": 0.142}, "C1": {"Vzz_1e21_V_per_m2": 4.16, "asymmetry": 0.55}, "C2": {"Vzz_1e21_V_per_m2": 0.82, "asymmetry": 0.66}, "C3": {"Vzz_1e21_V_per_m2": 4.33, "asymmetry": 0.47}, "C4": {"Vzz_1e21_V_per_m2": 0.86, "asymmetry": 0.68}, "C5": {"Vzz_1e21_V_per_m2": 0.99, "asymmetry": 0.61}, "C6": {"Vzz_1e21_V_per_m2": 4.28, "asymmetry": 0.47}, "O1": {"Vzz_1e21_V_per_m2": -11.7, "asymmetry": 0.43, "Vzz_axis": "at 86° to its shortest bond (to C)", "isotope": "17O", "quadrupole_coupling_size_MHz": 7.27, "highest_NQR_line_MHz": 2.11}, "O2": {"Vzz_1e21_V_per_m2": 10.7, "asymmetry": 0.89, "Vzz_axis": "towards a neighbouring C", "isotope": "17O", "quadrupole_coupling_size_MHz": 6.61, "highest_NQR_line_MHz": 1.78}, "O3": {"Vzz_1e21_V_per_m2": -12.6, "asymmetry": 0.72, "Vzz_axis": "at 88° to the line to its nearest atom, an H", "isotope": "17O", "quadrupole_coupling_size_MHz": 7.78, "highest_NQR_line_MHz": 2.15}, "O4": {"Vzz_1e21_V_per_m2": -10.1, "asymmetry": 0.84, "Vzz_axis": "at 88° to its shortest bond (to C)", "isotope": "17O", "quadrupole_coupling_size_MHz": 6.28, "highest_NQR_line_MHz": 1.71}, "O5": {"Vzz_1e21_V_per_m2": -11.6, "asymmetry": 0.89, "Vzz_axis": "at 88° to the line to its nearest atom, an H", "isotope": "17O", "quadrupole_coupling_size_MHz": 7.18, "highest_NQR_line_MHz": 1.93}, "O6": {"Vzz_1e21_V_per_m2": -12.9, "asymmetry": 0.87, "Vzz_axis": "at 89° to the line to its nearest atom, an H", "isotope": "17O", "quadrupole_coupling_size_MHz": 7.97, "highest_NQR_line_MHz": 2.15}, "O7": {"Vzz_1e21_V_per_m2": -12.9, "asymmetry": 0.79, "Vzz_axis": "at 86° to the line to its nearest atom, an H", "isotope": "17O", "quadrupole_coupling_size_MHz": 7.98, "highest_NQR_line_MHz": 2.18}, "O8": {"Vzz_1e21_V_per_m2": -13.3, "asymmetry": 0.86, "Vzz_axis": "at 87° to the line to its nearest atom, an H", "isotope": "17O", "quadrupole_coupling_size_MHz": 8.22, "highest_NQR_line_MHz": 2.23}, "O9": {"Vzz_1e21_V_per_m2": -10.2, "asymmetry": 0.87, "Vzz_axis": "at 87° to its shortest bond (to C)", "isotope": "17O", "quadrupole_coupling_size_MHz": 6.3, "highest_NQR_line_MHz": 1.7}, "O10": {"Vzz_1e21_V_per_m2": -11.1, "asymmetry": 0.73, "Vzz_axis": "at 87° to its shortest bond (to C)", "isotope": "17O", "quadrupole_coupling_size_MHz": 6.84, "highest_NQR_line_MHz": 1.89}, "O11": {"Vzz_1e21_V_per_m2": -11.8, "asymmetry": 0.59, "Vzz_axis": "at 87° to its shortest bond (to C)", "isotope": "17O", "quadrupole_coupling_size_MHz": 7.31, "highest_NQR_line_MHz": 2.07}}}, "ground_state": {"method": "r²SCAN+rVV10", "program": "dft", "energy_above_hull_meV_per_atom": 57, "magnetic_order": "ferromagnetic", "kind_of_order_is_decided_in_this_method": false}, "notes_on_the_results": {"notes": ["In 10²¹ V/m², Vzz comes out as +4.74 (asymmetry 0.64) at Yb. That isn't given as a value, since the f shell may be partly filled, and this calculation can't be relied on for which of its orbitals are filled.", "By Löwdin's projections, O6's p orbital along the axis of Vzz holds 1.90 electrons, and the two across it 1.57 each on average; O7's p orbital along the axis of Vzz holds 1.91 electrons, and the two across it 1.57 each on average; O8's p orbital along the axis of Vzz holds 1.92 electrons, and the two across it 1.57 each on average. These counts move charge from anions to cations, so they compare only between sites with like neighbours, and to about 0.03 electron. In our tests such counts followed large changes of a gradient, but not always those of about 10%.", "Where the asymmetry is near 1, Vzz's sign and axis say little.", "The remaining notes are on the crystal's structure and ground state.", "Its volume ends 6% smaller than in the measured structure from which it began. The calculation leaves out thermal and zero-point expansion.", "The magnetic order is undecided, since the lowest states are too close to rank with confidence."]}, "run_times": {"this_property": ["r²SCAN+rVV10 single point with electric field gradients (68 atoms, 72 k-points, spin-polarised): 5.9 min on 16 vCPUs (AMD EPYC).", "r²SCAN+rVV10 single point (68 atoms, 72 k-points, spin-polarised): 5.3 min on 16 vCPUs (AMD EPYC).", "Together these used 3.0 vCPU-hours."]}}